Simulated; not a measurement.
{"formula": "ZnV2O6", "space_group": "C2/m", "property": "point defect", "of": {"defect": "interstitial Zn"}, "method": {"name": "r²SCAN supercell at one k-point, searched from several starting structures in PBEsol, corrected for its size, and set against HSE06's band edges", "program": "VASP 6.6.1, with our DFT code for the band edges and the permittivity, and pydefect 0.10.1 for the correction", "known_error": "This sort of defect wasn't checked systematically, but donors' levels deeper than 0.1 eV were 0.4 eV from measured ones on average, and anion vacancies' 0.6 eV; formation energies were 0.5 eV off for Schottky and Frenkel pairs, nearly all in halides, and a like calculation of neutral oxygen vacancies was 0.8 eV off."}, "notes": ["Charges from +2 to 0 were calculated, in a supercell of 72 atoms whose images lie 9.6 Å apart. There, at one mean-value k-point, away from Γ, VASP relaxed six defect structures with PBEsol, and then, with r²SCAN, the best at each charge that the defect held. A relaxation stops, often at its first step in the second functional, once it is predicted to gain under 4 meV more in the first or 8 meV in the second, and that gain is counted. One that runs out of steps may have up to 50 meV left. The size correction (after Kumagai and Oba) uses a static permittivity of 10 to 27 by axis.", "Each charge's spin was chosen in PBEsol, at a k-point that splits degenerate levels, so a higher one may be the true one. Only its likeliest places were calculated, so a lower one may have been missed. Only the nearest neighbours are listed, so longer bonds may be left out. In such a compound of V, HSE06's gap may be too wide as well as too narrow, and the levels' depths err with it. The edges' error also passes into the formation energies of charged states, and of those with a shallow or localised carrier.", "The remaining notes are on the crystal's structure and ground state.", "A measured crystal that otherwise matches it is reported with a distortion to a lower symmetry, which the calculated one lacks.", "In our tests on thirteen oxides of pentavalent V, the gap in r²SCAN was from 13% narrower than the measured one to 30% wider, and more often wider."], "caution": "Some of these results are doubtful; see the notes after them.", "structure": {"cell": {"a": 9.265, "b": 3.477, "c": 6.633, "beta": 110.34}, "sites": [["Zn", "2a", 0, 0, 0], ["V", "4i", 0.1958, 0, 0.6607], ["O", "4i", 0.0379, 0, 0.7276], ["O", "4i", 0.3059, 0, 0.4325], ["O", "4i", 0.3458, 0, 0.8888]], "relaxed_in": "r²SCAN", "starting_structure": "a measured one from the Crystallography Open Database"}, "values": {"host_band_gap_eV": 3.82, "stable_charges": [2, 1, 0], "further_charges_may_be_stable": true, "transition_levels": [{"charges": "+2/+1", "above_valence_band_eV": 2.5, "below_conduction_band_eV": 1.32}, {"charges": "+1/0", "above_valence_band_eV": null, "below_conduction_band_eV": null}], "formation_energy_with_fermi_level_at_valence_band_top_eV": {"+2": -3.09, "+1": -0.59, "0": null}, "formation_energy_with_fermi_level_in_mid_gap_eV": 0.72, "growth_for_these_energies": {"favours_the_defect": "most", "chemical_potentials_from_elements_at_0_K_eV": {"Zn": -2.31}, "in_equilibrium_with": ["solid Zn₂V₂O₇ from the Materials Project", "solid V₆O₁₃ from the Materials Project"]}, "opposite_growth": {"chemical_potentials_from_elements_at_0_K_eV": {"Zn": -2.58}, "in_equilibrium_with": ["O₂ gas at 1000 K and 1 bar", "solid V₂O₅ from our own calculations"], "adds_to_formation_energy_eV": 0.28}, "unpaired_electrons": {"+2": 0, "+1": 1}, "capture_of_a_carrier": {"charge_before": 1, "captures": "hole", "zero_phonon_line_eV": 2.5, "relaxation_energy_eV": 0.46, "mean_phonon_energy_meV": 84, "huang_rhys_factor": 5.5, "classical_barrier_to_nonradiative_capture_eV": 2.25, "emission_peak_if_radiative_eV": 2.04, "emission_width_at_300_K_eV": 0.48}}, "ground_state": {"method": "r²SCAN", "program": "our DFT code", "energy_above_hull_meV_per_atom": 4, "magnetic_order": "none"}, "notes_on_the_results": {"notes": ["Aligned by the mean electrostatic potential, HSE06's valence-band top lies 0.71 eV below r²SCAN's, and its conduction-band bottom 0.53 eV above r²SCAN's, whose gap is 2.58 eV with the supercell's settings. Unless it is said below, a deep level stays put while those edges move, so its depth changes by that edge's shift.", "The level (+1/0) isn't given: a further electron may well be held like the one before it, but this method can't show how deeply. It isn't known whether the defect can turn negative.", "At a charge of +2, it has 5 O at 1.93 to 2.25 Å. At a charge of +1, with one unpaired electron and 73% of the atoms' spin on two V, it has 5 O at 1.90 to 2.26 Å.", "These energies put the crystal 4 meV per atom above its competing phases of other formulas, which is within the functional's error, so it is taken as level with them, which narrows the chemical potentials' range or fixes them. From its element at 0 K, whatever else that would form, it costs 2.31 eV less.", "At a charge of +1 the defect can capture a hole from the valence-band top, which frees 2.50 eV. The atoms then move, by 1.5 amu^½ Å in mass-weighted distance, and give 0.46 eV to phonons, so the emission peaks at 2.04 eV. Of that relaxation, 0.22 eV is the correction for the cell's size, mostly for the ions' polarisation beyond it. The motion and its forces are only those within the cell. By the forces that set off that motion, the phonons' mean energy is 84 meV, and so the Huang–Rhys factor is 5.5. That makes the band 0.46 eV wide at half its height in the cold, and 0.48 eV at 300 K. The two states' parabolas cross 2.2 eV up, which is the classical barrier to capture without light. Any error in HSE06's gap passes into these energies. Stiff modes rule the phonons' mean energy, so the Huang–Rhys factor is a lower bound. In our tests in GaN, this method's emission peaks were 0.15 to 0.9 eV too low.", "These further numbers aren't settled. By r²SCAN's own states, at +2, +1 and 0, (+1/0) lies 0.58 eV inside the conduction band. A carrier in a wide orbital is counted from its band edge there, and moves with it from r²SCAN to HSE06. The energy of so spread an electron depends on the cell. At its one k-point, the perfect crystal's lowest empty level lies 0.00 eV above the conduction-band bottom.", "These numbers aren't settled, and are only for information. With the Fermi level at the valence-band top, the formation energy came out at 3.12 eV or less at a charge of 0. A bound isn't a run's energy, but that of the next charge with a weakly bound carrier added.", "O₂ is taken as no richer than at 1000 K and 1 bar, and all else is at 0 K. With the Fermi level less than 1.55 eV above the valence-band top its energy is below zero, so it would form until it had pushed the Fermi level back.", "The remaining notes are on the crystal's structure and ground state.", "The crystal's relaxation began in space group C2 with 9 atoms in the primitive cell, and ended within 0.03 Å of the higher symmetry of space group C2/m."]}, "run_times": {"this_property": ["Our DFT code, r²SCAN single point (9 atoms, 108 k-points): 6 s on 4 vCPUs (AMD EPYC).", "Our DFT code, HSE06 single point with band energies (9 atoms, 108 k-points, bands at 5 k-points): 45 s on 16 vCPUs (AMD EPYC).", "Our DFT code, r²SCAN single point with band energies (9 atoms, 240 k-points, bands at 4 k-points): 20 s on 4 vCPUs (Intel Xeon).", "Our DFT code, r²SCAN DFPT Γ-point phonons, permittivity and Born charges with their ground state (9 atoms, 144 k-points, further k-points of its own for the field's response): 17 s on 16 vCPUs (AMD EPYC).", "pydefect, finite-size charge corrections, 8 runs: 2 to 3 s each on 4 vCPUs, summing to 17 s.", "Its runs, timed or not, include those on the perfect crystal, and any on an element, but not those behind its hull of competing phases."]}}